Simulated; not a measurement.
{"formula": "Ba3Ta2Se8", "space_group": "P2", "property": "electric field gradients and quadrupole couplings", "method": {"name": "r²SCAN+rVV10", "program": "dft", "known_error": "In our tests on 74 crystals, 83 quadrupole couplings of various elements lay typically 10% from the measured ones, and within 25% four times in five, though small ones can be far off."}, "notes": ["The gradients are for atoms at rest. Vzz is the tensor's principal value of largest size. A coupling is the size of eQVzz/h, for the isotope's tabulated quadrupole moment Q (Stone, IAEA, INDC(NDS)-0833, 2021). A site's number counts its element's sites in the structure's order.", "Spin–orbit coupling is left out, which can move the gradients at and beside Ta. In our tests it moved some heavy elements' by next to nothing, and Bi's in Bi₂Se₃ by over half."], "caution": "Some of these results are doubtful; see the notes after them.", "structure": {"cell": {"a": 12.582, "b": 7.115, "c": 13.006, "beta": 108.98}, "sites": [["Ba", "1a", 0, 0, 0], ["Ba", "2e", 0.0907, 0.9722, 0.3604], ["Ba", "2e", 0.2129, 0.4595, 0.6562], ["Ba", "2e", 0.3159, 0.4629, 0.0352], ["Ba", "2e", 0.452, 0.953, 0.3105], ["Ta", "1c", 0.5, 0.9999, 0], ["Ta", "1d", 0.5, 0.4325, 0.5], ["Ta", "2e", 0.2306, 0.9367, 0.8283], ["Ta", "2e", 0.2353, 0.4825, 0.3256], ["Se", "2e", 0.0751, 0.4616, 0.395], ["Se", "2e", 0.1054, 0.6992, 0.8488], ["Se", "2e", 0.123, 0.2213, 0.8474], ["Se", "2e", 0.1707, 0.9524, 0.6276], ["Se", "2e", 0.1721, 0.7091, 0.1846], ["Se", "2e", 0.2012, 0.2023, 0.2053], ["Se", "2e", 0.3238, 0.9497, 0.048], ["Se", "2e", 0.3462, 0.7087, 0.4832], ["Se", "2e", 0.347, 0.2067, 0.4936], ["Se", "2e", 0.4059, 0.7219, 0.8507], ["Se", "2e", 0.4099, 0.2169, 0.8495], ["Se", "2e", 0.4426, 0.4671, 0.297]], "relaxed_in": "r²SCAN+rVV10", "starting_structure": "a guess, made by putting other elements into another crystal's structure, and relaxing or resizing it with learned potentials"}, "values": {"sites": {"Ba1": {"Vzz_1e21_V_per_m2": -2.84, "asymmetry": 0.12, "Vzz_axis": "at 34° to its shortest bond (to Se)", "isotope": "137Ba", "quadrupole_coupling_size_MHz": 16.2, "highest_NQR_line_MHz": 8.13}, "Ba2": {"Vzz_1e21_V_per_m2": -3.78, "asymmetry": 0.08, "Vzz_axis": "at 19° to its shortest bond (to Se)", "isotope": "137Ba", "quadrupole_coupling_size_MHz": 21.6, "highest_NQR_line_MHz": 10.8}, "Ba3": {"Vzz_1e21_V_per_m2": -4.54, "asymmetry": 0.55, "Vzz_axis": "towards a neighbouring Se", "isotope": "137Ba", "quadrupole_coupling_size_MHz": 25.9, "highest_NQR_line_MHz": 13.6}, "Ba4": {"Vzz_1e21_V_per_m2": 4.16, "asymmetry": 0.92, "Vzz_axis": "at 82° to its shortest bond (to Se)", "isotope": "137Ba", "quadrupole_coupling_size_MHz": 23.7, "highest_NQR_line_MHz": 13.4}, "Ba5": {"Vzz_1e21_V_per_m2": 2.68, "asymmetry": 0.12, "isotope": "137Ba", "quadrupole_coupling_size_MHz": 15.3, "highest_NQR_line_MHz": 7.65}, "Ta1": {"Vzz_1e21_V_per_m2": -16.0, "asymmetry": 0.86, "isotope": "181Ta", "quadrupole_coupling_size_MHz": 1225, "highest_NQR_line_MHz": 242}, "Ta2": {"Vzz_1e21_V_per_m2": -10.4, "asymmetry": 0.96, "isotope": "181Ta", "quadrupole_coupling_size_MHz": 797, "highest_NQR_line_MHz": 154}, "Ta3": {"Vzz_1e21_V_per_m2": -11.6, "asymmetry": 0.8, "isotope": "181Ta", "quadrupole_coupling_size_MHz": 888, "highest_NQR_line_MHz": 177}, "Ta4": {"Vzz_1e21_V_per_m2": 9.77, "asymmetry": 0.84, "isotope": "181Ta", "quadrupole_coupling_size_MHz": 749, "highest_NQR_line_MHz": 148}, "Se1": {"Vzz_1e21_V_per_m2": -5.59, "asymmetry": 0.14}, "Se2": {"Vzz_1e21_V_per_m2": -5.1, "asymmetry": 0.94}, "Se3": {"Vzz_1e21_V_per_m2": 6.54, "asymmetry": 0.24}, "Se4": {"Vzz_1e21_V_per_m2": -3.64, "asymmetry": 0.66}, "Se5": {"Vzz_1e21_V_per_m2": -5.07, "asymmetry": 0.77}, "Se6": {"Vzz_1e21_V_per_m2": 6.99, "asymmetry": 0.58}, "Se7": {"Vzz_1e21_V_per_m2": -6.98, "asymmetry": 0.68}, "Se8": {"Vzz_1e21_V_per_m2": -9.61, "asymmetry": 0.67}, "Se9": {"Vzz_1e21_V_per_m2": 6.98, "asymmetry": 0.24}, "Se10": {"Vzz_1e21_V_per_m2": -9.86, "asymmetry": 0.44}, "Se11": {"Vzz_1e21_V_per_m2": 8.23, "asymmetry": 0.07}, "Se12": {"Vzz_1e21_V_per_m2": 10.0, "asymmetry": 0.48}}}, "ground_state": {"method": "r²SCAN+rVV10", "program": "dft", "energy_above_hull_meV_per_atom": 0, "magnetic_order": "none"}, "notes_on_the_results": {"notes": ["Where the asymmetry is near 1, Vzz's sign and axis say little.", "The remaining notes are on the crystal's structure and ground state.", "The crystal's relaxation began in space group P1 with 39 atoms in the primitive cell, and ended within 0.03 Å of the higher symmetry of space group P2.", "At its size, the gap in r²SCAN+rVV10 is typically 20 to 40% too narrow, by our tests, and can be under half the real one."]}, "run_times": {"this_property": ["r²SCAN+rVV10 single point with electric field gradients (39 atoms, 36 k-points): 86 s on 16 vCPUs (AMD EPYC)."]}}